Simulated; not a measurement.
{"formula": "LiCuVO4", "space_group": "Imma", "property": "magnetic ground state among collinear orders", "method": {"name": "r²SCAN+U (U = 3 eV on Cu and 1 eV on V)", "program": "dft", "known_error": "It can choose the wrong order, or give one to a crystal that really has none, and on three antiferromagnets of divalent Cu in our tests, r²SCAN with a U made the strongest coupling 1.3 to 1.9 times the measured one. Its competing phases and elements may have used one too. Put on one zero, their energies agreed within 0.13 meV per atom in nine of ten, but about one magnetic run in fifty ended in another state."}, "notes": ["The moments are spins alone, and a site's is that within a sphere whose radius is about 0.4 of its atom's shortest bond.", "A label such as O1 counts that element's sites, in the structure's order.", "In our tests on ten oxides and oxychlorides of divalent Cu, the gap in r²SCAN with a U missed measured ones by 0.4 eV on average, and was from 1.0 too narrow to 0.4 too wide."], "caution": "Some of these results are doubtful; see the notes after them.", "values": {"magnetic_order": "antiferromagnetic", "kind_of_order_is_decided_in_this_method": true, "net_moment_μB_per_formula_unit": 0.0, "site_moments_μB": {"Cu": [0.71, -0.71], "O1": [0.11, -0.11, 0.0]}, "list_of_orders": [{"order": "the ground state's order (spins opposed in half of the Cu–Cu pairs at 2.88 Å, half at 5.20 Å and none at 5.65 Å)", "energy_meV_per_magnetic_atom": -1.2}, {"order": "spins opposed in half of the Cu–Cu pairs at 2.88 Å, half at 5.20 Å and all at 5.65 Å", "energy_meV_per_magnetic_atom": -0.9}, {"order": "parallel spins", "energy_meV_per_magnetic_atom": 0}, {"order": "spins opposed in none of the Cu–Cu pairs at 2.88 Å, all at 5.20 Å and none at 5.65 Å", "energy_meV_per_magnetic_atom": 0.1}, {"order": "spins opposed in all of the Cu–Cu pairs at 2.88 Å, half at 5.20 Å and all at 5.65 Å", "energy_meV_per_magnetic_atom": 7.2}]}, "measured": ["The measured magnetic order of its Cu atoms is antiferromagnetic, in an incommensurate planar spiral, by neutron diffraction, at low temperature (quoted by Büttgen et al., arXiv:0912.4376, 2009).", "The measured ordered moment of its Cu atoms is 0.31 μB, by neutron diffraction, on a single crystal (quoted by Büttgen et al., arXiv:cond-mat/0701083, 2007).", "A real order can be non-collinear, or repeat over a longer distance than any of the few arrangements that are calculated.", "An ordered moment that is measured by neutrons includes the orbital part, and in an antiferromagnet is lowered by zero-point fluctuations of the spins, while a calculated one is the spin within a sphere.", "Measured: saturation moment per atom 0.1643 μB (single crystal, in a saturating field, along c, 1.3 K, pulsed-field magnetisation)."], "structure": {"cell": {"a": 5.759, "b": 5.647, "c": 8.741}, "sites": [["Li", "4a", 0, 0, 0], ["Cu", "4c", 0.25, 0.25, 0.25], ["V", "4e", 0, 0.25, 0.6334], ["O", "8h", 0, 0.0121, 0.2508], ["O", "8i", 0.2359, 0.25, 0.5228]], "relaxed_in": "r²SCAN+U (U = 3 eV on Cu and 1 eV on V)", "starting_structure": "a calculated one from the Materials Project"}, "ground_state": {"method": "r²SCAN+U", "program": "dft", "energy_above_hull_meV_per_atom": 1}, "notes_on_the_results": {"notes": ["By their coarse meshes of k-points, the list's energies can be several meV off.", "The crystal's relaxation moved far from the starting structure.", "Learned potentials relaxed some other structures of this formula and put them higher, and DFT didn't calculate them, so one may still be lower.", "Spins are opposed in half of the Cu–Cu pairs at 2.88 Å. The spins form (101) layers 2.4 Å apart, two up and two down.", "This is the lowest state found from 14 collinear starts. The list's distances and energies, per Cu, are from rougher runs with fewer k-points, on the structure relaxed from parallel spins. With the full k-points, and relaxed only where that promised a gain, this state lies 1.2 meV per Cu below parallel spins. Relaxing this order promised next to no gain, so its structure is the one to which the parallel start relaxed. The list leaves out further states, from +0.1 up.", "The electrons with a U may settle in several states, and this is the lowest that a search found in this cell."]}}